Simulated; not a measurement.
{"reaction": "AsMe2(vinyl) → AsMe2 + vinyl", "what": "Loss of vinyl from dimethyl(vinyl)arsine as a radical, in the gas", "ligands": {"Me": "methyl", "vinyl": "vinyl"}, "about": "Each species is calculated as one uncharged molecule in vacuum, in its lowest form found, whatever its form in a real solid, liquid or vapour. Molecules are chosen to fill series, and some have never been made.", "series": ["Loss of vinyl from MMe2(vinyl) as a radical, in the gas", "Loss of X from AsMe2X as a radical, in the gas", "Loss of vinyl from As(vinyl)Z2 as a radical, in the gas"], "method": {"program": "The DFT code, in Gaussian basis sets, with all electrons and scalar relativity (X2C).", "structures": "Shapes, conformers and spins were searched with the learned potential OrbMol-v2. The lowest few of each spin were then relaxed in PBE0-D3(BJ), which also gave the harmonic vibrations. That used x2c-TZVPPall on C and H, and the energies' basis on other atoms.", "energies": "Single points on those structures, each with a search for lower electronic states, in x2c-TZVPPall (quadruple zeta from K on) with added diffuse functions, and with no counterpoise correction. Open shells are unrestricted, and so is a singlet where that lowers it. Each species has the spin that is lowest in ωB97M-V, which is the main method. ωB97M(2) is a double hybrid.", "CCSD(T)": "On restricted Hartree–Fock orbitals, in x2c-TZVPPall, plus MP2's change on going to x2c-QZVPPall with added diffuse functions. Hf to Hg instead have cc-pwCVTZ-PP and cc-pwCVQZ-PP, with core potentials. The valence is correlated, with any shells just under it, and the rest is frozen. It isn't extrapolated to a complete basis.", "thermal_terms": "An ideal gas at 1 bar, of rigid rotors with PBE0-D3(BJ)'s unscaled harmonic vibrations. The entropy of modes under about 100 cm⁻¹ is damped by Grimme's formula. Only one conformer counts, so entropies and free energies of floppy molecules are rough. All the methods share these terms, and the spin–orbit shift.", "charges_and_bond_orders": "Intrinsic charges and spin populations come from the DFT code's own form of intrinsic atomic orbitals, and bond orders are Wiberg–Mayer indices in similar orbitals.", "spin_orbit_coupling": "Only degenerate radicals' first-order lowering is counted, from their PBE0 orbitals, or for a free atom from the DFT code's built-in PBE atom."}, "check_against_measurements": "This reaction counts as unchecked, as the check had too few cases like it. On 36 measured main-group bond enthalpies (nearly all to H, halogens or alkyls, and none of them to Ga or In), ωB97M-V is off by a mean of 10 kJ/mol (3.1%), and passes the marks that were set beforehand.", "check_of_the_search": "Of 139 random reactions that were searched again, with 2.5 times the effort and other random starts, 0 of 263 species and 2 of 32 saddles came out over 4 kJ/mol lower. The largest fall in a barrier was 41 kJ/mol (13%). The reaction enthalpies moved by a mean of 0.1 kJ/mol (0.04%). That leaves out 1 whose repeat hadn't ended.", "products_less_reactants": {"enthalpy_at_298_K_kJ_per_mol": {"ωB97M-V": 306.1, "PBE0-D3(BJ)": 300.5, "r²SCAN-D4": 284.1, "ωB97M(2)": 316.5, "CCSD(T)": 308.7}, "agreement": "The 5 values agree on its sign. They span 32 kJ/mol, or 11% of ωB97M-V's.", "its_parts_kJ_per_mol": {"ωB97M-V electronic energy": 320.7, "spin–orbit shift": 0.0, "PBE0-D3(BJ) zero-point energy": -18.2, "heating to 298 K": 3.6}, "PBE0-D3(BJ)_entropy_at_298_K_J_per_mol_K": 178, "ωB97M-V_Gibbs_energy_at_1_bar_kJ_per_mol": {"298 K": 253, "500 K": 216, "700 K": 180}, "D3(BJ)_dispersion's_part_of_PBE0's_value_kJ_per_mol": 10.2}, "the_broken_bond_in_PBE0-D3(BJ)": {"ligand": "vinyl", "distances_Å": {"As–C": 1.94}, "bond_order": 0.96, "relaxed_force_constant_N_per_m": 267, "ligand's_intrinsic_charge_e": -0.2, "ligand's_Bader_charge_e": -0.35, "electronic_energy_to_part_the_unrelaxed_fragments_kJ_per_mol": 331, "their_relaxation_afterwards_kJ_per_mol": {"the rest": -1, "the ligand": -15}}, "ceilings_on_the_rate": {"method": "A rough ceiling, as no path was searched: the equilibrium constant, times the rate at which the two products would rejoin if every collision of hard spheres 5 Å across did so, and at most kT/h. A barrier to rejoining, a change of spin or the need to line up makes the real rate lower, perhaps by powers of ten. It's the forward rate alone, in the high-pressure limit, so a small molecule at a reactor's pressure can be far slower, and a surface far faster. The rates aren't checked against measurements, and an error of 10 kJ/mol changes one 8-fold at 300 °C. The methods share their entropies, whose error can be tenfold too, and isn't in the spread.", "200 °C": {"log10_of_the_rate_per_s": {"ωB97M-V": -14.5, "PBE0-D3(BJ)": -13.9, "r²SCAN-D4": -12.1, "ωB97M(2)": -15.6, "CCSD(T)": -14.8}, "spread_across_methods_in_powers_of_ten": 3.6, "in_ωB97M-V": {"set_by": "the products' parting", "ΔH_kJ_per_mol": 305, "log10_of_the_prefactor_of_exp(−ΔH/RT)_per_s": 19.2}}, "300 °C": {"log10_of_the_rate_per_s": {"ωB97M-V": -8.6, "PBE0-D3(BJ)": -8.1, "r²SCAN-D4": -6.6, "ωB97M(2)": -9.6, "CCSD(T)": -8.9}, "spread_across_methods_in_powers_of_ten": 3.0, "in_ωB97M-V": {"set_by": "the products' parting", "ΔH_kJ_per_mol": 305, "log10_of_the_prefactor_of_exp(−ΔH/RT)_per_s": 19.2}}, "400 °C": {"log10_of_the_rate_per_s": {"ωB97M-V": -4.5, "PBE0-D3(BJ)": -4.1, "r²SCAN-D4": -2.8, "ωB97M(2)": -5.3, "CCSD(T)": -4.7}, "spread_across_methods_in_powers_of_ten": 2.5, "in_ωB97M-V": {"set_by": "the products' parting", "ΔH_kJ_per_mol": 304, "log10_of_the_prefactor_of_exp(−ΔH/RT)_per_s": 19.1}}}, "species": [{"species": "AsMe2(vinyl)", "name": "dimethyl(vinyl)arsine", "formula": "C4H9As", "spin": "singlet", "starts_relaxed": {"by the learned potential": 32, "by DFT, until clearly higher": 2}, "in_PBE0-D3(BJ)": {"bonds_to_the_centre": [{"ligand": "Me", "count": 2, "distances_Å": {"As–C": 1.965}, "bond_order": 0.97, "relaxed_force_constant_N_per_m": 244, "ligand's_intrinsic_charge_e": -0.18}, {"ligand": "vinyl", "count": 1, "distances_Å": {"As–C": 1.94}, "bond_order": 0.96, "relaxed_force_constant_N_per_m": 267, "ligand's_intrinsic_charge_e": -0.2}], "angles_degrees": {"C–As–C": [96, 97]}, "centre's_charge_e": {"intrinsic": 0.56, "Bader": 0.93}, "dipole_moment_D": 0.91, "highest_filled_level_eV": -6.71, "orbital_gap_eV": 6.44, "zero_point_energy_kJ_per_mol": 304.9, "entropy_at_298_K_J_per_mol_K": 364, "strongest_harmonic_infrared_bands_[cm⁻¹,km/mol]": [[594, 32], [852, 20], [987, 33], [3053, 32], [3148, 19]], "atoms_Å": "As 0.000 0.000 0.000; C -1.364 -0.668 1.247; H -0.931 -0.880 2.225; H -1.805 -1.578 0.840; H -2.145 0.085 1.353; C 0.721 1.386 1.192; H -0.018 2.181 1.297; H 1.625 1.803 0.750; H 0.952 0.976 2.176; C 1.968 -2.013 -0.576; C 1.340 -1.349 0.384; H 1.758 -1.828 -1.625; H 2.717 -2.768 -0.356; H 1.568 -1.553 1.429"}}, {"species": "AsMe2", "name": "dimethylarsenic", "formula": "C2H6As", "spin": "doublet", "⟨S²⟩_in_ωB97M-V": 0.753, "starts_relaxed": {"by the learned potential": 16, "by DFT, until clearly higher": 1}, "in_PBE0-D3(BJ)": {"bonds_to_the_centre": [{"ligand": "Me", "count": 2, "distances_Å": {"As–C": 1.963}, "bond_order": 1.01, "relaxed_force_constant_N_per_m": 243, "ligand's_intrinsic_charge_e": -0.17}], "angles_degrees": {"C–As–C": [96]}, "centre's_charge_e": {"intrinsic": 0.34, "Bader": 0.58}, "centre's_intrinsic_spin_population": 0.99, "dipole_moment_D": 1.13, "highest_filled_level_eV": -5.79, "orbital_gap_eV": 3.56, "zero_point_energy_kJ_per_mol": 190.6, "entropy_at_298_K_J_per_mol_K": 309, "strongest_harmonic_infrared_bands_[cm⁻¹,km/mol]": [[589, 31], [912, 22], [1459, 19], [3046, 22], [3156, 14]], "atoms_Å": "As 0.000 0.000 0.000; C 1.621 -0.310 -1.063; H 2.457 0.257 -0.650; H 1.878 -1.371 -1.050; H 1.450 0.003 -2.092; C 0.733 -0.680 1.690; H -0.020 -0.608 2.472; H 1.035 -1.723 1.577; H 1.607 -0.094 1.979"}}, {"species": "vinyl", "name": "vinyl radical", "formula": "C2H3", "smiles": "[CH]=C", "spin": "doublet", "⟨S²⟩_in_ωB97M-V": 0.762}], "run_times": ["search over shapes, conformers and spins, with the learned potential OrbMol-v2, 3 runs (5 to 14 atoms): 14 to 106 s each on 4 vCPUs (AMD EPYC, Intel Xeon).", "PBE0-D3(BJ) relaxations and vibrations, in the DFT code, 3 runs (5 to 14 atoms): 19 to 180 s each on 4 vCPUs (AMD EPYC).", "single points in four functionals, with PBE0's charges and bond orders, in the DFT code, 3 runs (5 to 14 atoms): 16 to 97 s each on 4 vCPUs (AMD EPYC).", "CCSD(T) in a triple-zeta basis, and MP2 in a quadruple-zeta one, in the DFT code (14 atoms): 59 s on 16 vCPUs (AMD EPYC).", "CCSD(T) in a triple-zeta basis, and MP2 in a quadruple-zeta one, in the DFT code (9 atoms): 69 s on 8 vCPUs (AMD EPYC).", "CCSD(T) in a triple-zeta basis, and MP2 in a quadruple-zeta one, in the DFT code (5 atoms): 8 s on 4 vCPUs (AMD EPYC).", "PBE0-D3(BJ) single points of the two unrelaxed fragments, in the DFT code (9 atoms): 6 s on 4 vCPUs (AMD EPYC)."]}